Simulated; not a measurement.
{"formula": "K3Tl5Br8", "space_group": "R-3m", "property": "band gap", "method": {"name": "HSE06, without phonons or spin–orbit coupling, but for the values that name the coupling", "program": "dft", "known_error": "In our tests on ten halides of Tl or Pb, HSE06 without spin–orbit coupling missed the measured gap by 0.3 eV on average, either way."}, "notes": ["The change that spin–orbit coupling makes to the gap is from HSE06 made self-consistent with it.", "In our tests on five halides of Tl or Pb, HSE06's gap with the coupling was 0.4 to 1.0 eV narrower than the measured one."], "values": {"band_gap_eV": 3.23, "gap_type": "direct", "valence_top_at": "Γ", "conduction_bottom_at": "Γ", "least_direct_gap_eV": 3.23, "band_gap_with_spin_orbit_eV": 2.69, "least_direct_gap_with_spin_orbit_eV": 2.69}, "structure": {"cell": {"a": 9.285, "c": 22.937}, "sites": [["K", "9d", 0.5, 0, 0.5], ["Tl", "3a", 0, 0, 0], ["Tl", "3b", 0, 0, 0.5], ["Tl", "9e", 0.5, 0, 0], ["Br", "6c", 0, 0, 0.2478], ["Br", "18h", 0.165, 0.835, 0.085]], "relaxed_in": "r²SCAN+rVV10", "starting_structure": "a calculated one from the Alexandria database"}, "ground_state": {"method": "r²SCAN+rVV10", "program": "dft", "energy_above_hull_meV_per_atom": 23, "band_gap_eV": 2.81, "band_gap_with_spin_orbit_eV": 2.29, "magnetic_order": "none"}, "run_times": {"this_property": ["HSE06 single point with band energies (16 atoms, 16 k-points, bands at 1 k-point): 16 s on 16 vCPUs (Intel Xeon).", "HSE06 single point (16 atoms, 9 k-points): 8 s on 16 vCPUs (AMD EPYC).", "HSE06+SOC single point (16 atoms, 9 k-points): 32 s on 16 vCPUs (AMD EPYC).", "Together these used 15 vCPU-minutes."]}}